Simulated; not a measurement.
{"formula": "CoSe2", "space_group": "Pa-3", "property": "relaxed structure and ground state", "method": {"name": "HSEsol", "program": "dft", "in_general": "The crystal is relaxed with density functional theory in a plane-wave PAW code, using HSEsol, a hybrid of PBEsol with a quarter of exact exchange at short range, with spin. DFT starts from a learned potential's guess (PET-MAD or PET-OMat) where that lies near the starting structure, and from the starting structure too where the guess goes far. A few collinear magnetic orders are tried wherever a moment survives, and the relaxation keeps the starting symmetry unless such an order lowers it. All this is at 0 K, for perfectly ordered crystals, without zero-point energy, spin–orbit coupling, a Hubbard U or long-range dispersion forces. Here r²SCAN relaxes each crystal first and searches its magnetic orders. HSEsol then relaxes it again on a coarser k-mesh, and its energy is corrected to the usual mesh by the change that r²SCAN shows between the two. In HSE06, where we tested it, that leaves an error of about 2 meV per atom in an insulator, and up to 20 in a metal. Where both functionals give a crystal no moments and a gap of over 0.15 eV, and r²SCAN shows that the coarser mesh displaces its structure, that is corrected in the same way.", "caveats": ["The hcp Co that was compared keeps the crystal's symmetry. In our tests in HSE06, a state of its d orbitals with lower symmetry lay up to 0.11 eV per atom below that, though still above fcc Co.", "HSEsol keeps HSE06's screening length, which HSE06's authors chose partly by its agreement with 13 solids' measured band gaps."]}, "notes": ["HSEsol began from r²SCAN's result, and ran on a coarser k-mesh. Its energy is corrected to the usual mesh by the change that r²SCAN shows between the two, which in a metal leaves it uncertain by 5 to 20 meV per atom.", "The hcp Co that was compared keeps the crystal's symmetry. In our tests in HSE06, a state of its d orbitals with lower symmetry lay up to 0.11 eV per atom below that, though still above fcc Co."], "caution": "Some of these results are doubtful; see the notes after them.", "values": {"volume_Å3_per_atom": 16.56, "density_g_per_cm3": 7.25, "formation_energy_eV_per_atom": -0.436, "band_gap_eV": 0.0, "magnetic_order": "ferromagnetic", "net_spin_moment_μB_per_formula_unit": 1.0, "largest_atomic_spin_moment_μB": 1.29}, "structure": {"cell": {"a": 5.835}, "sites": [["Co", "4a", 0, 0, 0], ["Se", "8c", 0.3829, 0.3829, 0.3829]], "relaxed_in": "HSEsol", "starting_structure": "a measured one from the Crystallography Open Database", "before_relaxation": {"space_group": "Pa-3", "cell": {"a": 5.859}, "sites": [["Co", "4a", 0, 0, 0], ["Se", "8c", 0.3795, 0.3795, 0.3795]]}}, "measured": ["Measured at an unlisted temperature: a = 5.859 Å (Acta Chemica Scandinavica, 1969; COD 9012536). The relaxed volume is 1.2% smaller. In the measured cell, the relaxed fractional coordinates put every atom within 0.04 Å of its measured place."], "notes_on_the_results": {"notes": ["Relaxed CoSe₂: space group Pa-3, 12 atoms in the primitive cell, 16.56 Å³ per atom, 7.25 g/cm³", "Neighbours: Co has 6 Se at 2.43 Å [CoSe₆ octahedron, angles 85 to 95°]. Se has 1 Se at 2.37 Å and 3 Co at 2.43 Å.", "Formation energy: −0.436 eV per atom, from ferromagnetic fcc Co (space group Fm-3m; HSEsol puts this form 172 meV per atom lower than hcp Co) and trigonal Se (space group P3_121).", "Magnetism: ferromagnetic, with a net moment of 1.00 μB per formula unit (μ₀M = 0.235 T). The moments within atomic spheres, whose radii are about 0.4 of each atom's shortest bond and so grow with it, are Co 1.29, Se −0.09 μB. r²SCAN searched the magnetic orders from 12 collinear starts, and its best with opposed spins was then relaxed in HSEsol too. In HSEsol that lies 23 meV per Co above parallel spins, give or take 60 on these k-meshes, which is too little to rank them. Only one of the two has a gap, so they may differ in the state of their orbitals and not just in the coupling of their spins. In r²SCAN itself, the best order with opposed spins lies 93 meV per Co above parallel spins.", "r²SCAN had relaxed the crystal to 16.99 Å³ per atom.", "Band gap (HSEsol): none, so it is a metal. The run keeps the crystal's symmetry, so it would miss a gap that needs orbitals or charges to order."]}, "run_times": {"this_calculation": ["r²SCAN single point, 9 runs (12 atoms): from 7 s (54 k-points, spin-polarised) to 27 s (432 k-points, spin-polarised) on 4 vCPUs (AMD EPYC), summing to 2.2 min.", "r²SCAN single point, 13 runs (spin-polarised): from 14 s (12 atoms, 250 k-points, light settings) to 62 s (24 atoms, 216 k-points) on 16 vCPUs (AMD EPYC), summing to 5.9 min.", "r²SCAN relaxation, 5 runs (spin-polarised): from 14 s (12 atoms, 250 k-points, 6 steps) to 1.9 min (24 atoms, 216 k-points, 6 steps) on 16 vCPUs (AMD EPYC), summing to 4.9 min.", "r²SCAN+U single point, 8 runs (12 atoms): from 6 s (32 k-points, spin-polarised, light settings) to 24 s (432 k-points, spin-polarised) on 4 vCPUs, summing to 92 s.", "r²SCAN+U single point, 6 runs (spin-polarised): from 11 s (12 atoms, 250 k-points, light settings) to 41 s (24 atoms, 128 k-points, light settings) on 16 vCPUs, summing to 2.9 min.", "r²SCAN+U search for the lowest filling of the orbitals, 2 runs (12 atoms, 3×3×3 k-mesh, spin-polarised, light settings): 7 to 15 s each on 4 vCPUs (AMD EPYC).", "HSEsol single point, 6 runs (12 atoms, 54 k-points, spin-polarised): 87 s to 4.8 min each on 16 vCPUs, summing to 17 min.", "PBEsol+U single point, 6 runs (12 atoms, 3×3×3 k-mesh, spin-polarised): 5 to 9 s each on 4 vCPUs (AMD EPYC), summing to 40 s.", "PBEsol+U search for the lowest filling of the orbitals, 2 runs (12 atoms, 3×3×3 k-mesh, spin-polarised, light settings): 8 s to 2.3 min each on 4 vCPUs (AMD EPYC).", "PBEsol+U single point, 4 runs (12 atoms, 3×3×3 k-mesh, spin-polarised): 13 to 69 s each on 4 vCPUs (AMD EPYC), summing to 1.9 min.", "HSEsol relaxation, 2 runs (12 atoms, 54 k-points, spin-polarised): 4.8 min (5 steps) and 34 min (7 steps) on 16 vCPUs.", "Together these used 19 vCPU-hours."]}}